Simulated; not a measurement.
{"formula": "Eu2Co(SO4)2(TeO3)2", "space_group": "P-1", "property": "relaxed structure and formation energy", "method": {"name": "r²SCAN", "program": "dft", "known_error": "On oxides and halides in our tests, it missed measured formation enthalpies by 0.07 eV per atom and volumes by 1% on average. Its competing phases and elements may have used any of our builds. Put on one zero, their energies agreed within 0.13 meV per atom in nine of ten, but about one magnetic run in fifty ended in another state."}, "notes": ["The values with spin–orbit coupling rest on a further run, with no atom moved and the spins started along c. All the others leave it out.", "The hull is built from a list of measured and predicted phases of these elements, in the same method. Most of those were relaxed by a learned potential and then loosely by DFT, which in a few left the potential's cell as it was.", "In our tests the cohesive energies of 22 transition metals missed by 0.4 eV per atom on average, and a compound carries its elements' errors in proportion.", "The states at the Fermi level are averaged over about 0.1 eV.", "A label such as O1 counts that element's sites, in the structure's order.", "Our list of phases has no other structure of this formula, so none was compared.", "r²SCAN can make the volume of a compound of divalent Eu 5% too small. It also binds trivalent Eu too weakly, by about 0.6 eV for each Eu atom beyond its usual error, in our test against measurement.", "r²SCAN can choose the wrong magnetic order in a metal."], "caution": "Some of these results are doubtful; see the notes after them.", "structure": {"cell": {"a": 5.306, "b": 7.796, "c": 8.137, "alpha": 66.9, "beta": 72.15, "gamma": 88.69}, "sites": [["Eu", "2i", 0.1211, 0.2548, 0.5144], ["Co", "1a", 0, 0, 0], ["Te", "2i", 0.4665, 0.7414, 0.1391], ["S", "2i", 0.186, 0.7512, 0.7611], ["O", "2i", 0.006, 0.5987, 0.7824], ["O", "2i", 0.0911, 0.7895, 0.936], ["O", "2i", 0.1775, 0.9183, 0.5924], ["O", "2i", 0.2365, 0.9359, 0.1455], ["O", "2i", 0.2631, 0.5881, 0.3861], ["O", "2i", 0.2813, 0.1639, 0.7859], ["O", "2i", 0.5407, 0.2985, 0.2609]], "relaxed_in": "r²SCAN", "before_relaxation": {"source": "a calculated one from the Materials Project", "space_group": "P-1", "cell": {"a": 5.304, "b": 8.063, "c": 8.346, "alpha": 63.4, "beta": 73.81, "gamma": 86.4}, "sites": [["Eu", "2i", 0.091, 0.254, 0.5101], ["Co", "1a", 0, 0, 0], ["Te", "2i", 0.4795, 0.7348, 0.1457], ["S", "2i", 0.2295, 0.7542, 0.7555], ["O", "2i", 0.0926, 0.5937, 0.7658], ["O", "2i", 0.1227, 0.7768, 0.9297], ["O", "2i", 0.1816, 0.9218, 0.5914], ["O", "2i", 0.2474, 0.9323, 0.1476], ["O", "2i", 0.2672, 0.573, 0.3858], ["O", "2i", 0.2682, 0.1735, 0.7789], ["O", "2i", 0.485, 0.2717, 0.2704]]}}, "values": {"formation_energy_eV_per_atom": -1.885, "energy_above_hull_meV_per_atom": 0, "cohesive_energy_eV_per_atom": 4.71, "band_gap_eV": 0.0, "states_at_fermi_level_per_eV_per_atom": 0.52, "unenhanced_sommerfeld_coefficient_mJ_per_K2_per_mol_of_atoms": 1.22, "density_g_per_cm3": 5.14, "volume_Å3_per_atom": 13.95, "magnetic_order": "ferromagnetic", "kind_of_order_is_decided_in_this_method": false, "net_moment_μB_per_formula_unit": 13.0, "formation_energy_with_spin_orbit_eV_per_atom": -1.884, "band_gap_with_spin_orbit_eV": 0.0, "states_at_fermi_level_with_spin_orbit_per_eV_per_atom": 0.52, "dimensions_of_bonding": 3, "is_polar": false, "nearest_neighbours_Å": {"S–O": 1.46, "Te–O": 1.86, "Co–O": 1.91, "Eu–O": 2.43}, "neighbours": {"Eu": "8 O at 2.43 to 2.67 Å", "Co": "6 O (4 at 1.91 and 2 at 1.92 Å) [CoO₆ octahedron]", "Te": "3 O (1 at 1.86, 1 at 1.90 and 1 at 1.93 Å) [TeO₃ trigonal pyramid]", "S": "4 O at 1.46 to 1.50 Å", "O1 and O7": "1 S at 1.46 to 1.47 Å and 1 Eu at 2.45 to 2.53 Å", "O2": "1 S at 1.50 Å and 1 Co at 1.92 Å (S–O–Co 138°)", "O3": "1 S at 1.49 Å and 2 Eu at 2.48 and 2.64 Å", "O4 and O6": "1 Co at 1.91 Å, 1 Te at 1.90 to 1.93 Å (Co–O–Te 111 to 121°) and 1 Eu at 2.45 to 2.67 Å", "O5": "1 Te at 1.86 Å and 2 Eu at 2.43 and 2.44 Å"}, "shortest_distances_of_other_pairs_Å": {"Eu–Co": 3.51, "Eu–Eu": 3.95}, "lowest_mixture_of_other_formulas": [{"formula": "Eu2(SO4)3", "space_group": "C2/c", "share_of_atoms": 0.36, "formation_energy_eV_per_atom": -2.111, "structure_is_by_analogy": true}, {"formula": "Eu2Te5O13", "space_group": "P-1", "share_of_atoms": 0.212, "formation_energy_eV_per_atom": -1.671, "structure_is_by_analogy": true}, {"formula": "EuSO4", "space_group": "Pnma", "share_of_atoms": 0.191, "formation_energy_eV_per_atom": -2.354, "structure_is_from": "the Materials Project"}, {"formula": "TeO2", "space_group": "P4_32_12", "share_of_atoms": 0.127, "formation_energy_eV_per_atom": -1.056, "structure_is_from": "the Materials Project"}, {"formula": "Co3O4", "space_group": "Fd-3m", "share_of_atoms": 0.111, "formation_energy_eV_per_atom": -1.364, "structure_is_from": "the Materials Project"}], "energy_above_that_mixture_meV_per_atom": -38}, "notes_on_the_results": {"notes": ["DFT reaches this structure both by itself and after a learned potential has taken the relaxation's first steps. No distortion of lower symmetry was looked for, except any that an order of spins or orbitals brings, so the crystal may be unstable against one.", "The crystal's relaxation moved far from the starting structure.", "Through its 8 O, Eu shares edges with 2 Eu, 1 Co, 1 Te and 1 S, and corners with 2 Te and 2 S. Through its 6 O, Co shares edges with 2 Eu, and corners with 4 Te and 2 S. Through its 3 O, Te shares an edge with 1 Eu, and corners with 2 Eu and 2 Co. Through its 4 O, S shares an edge with 1 Eu, and corners with 2 Eu and 1 Co.", "The formation energy is relative to distorted bcc Eu (antiferromagnetic in r²SCAN), ferromagnetic fcc Co (lower in r²SCAN than its usual form), trigonal Te, orthorhombic S₈ and O₂ molecules.", "Its Eu has a moment of about 6 μB, which marks it as trivalent, or nearly so. The real trivalent ion has no moment in its ground state, since its orbital moment, which is left out here, cancels its spin. r²SCAN also puts its one empty majority-spin 4f level at or just above the Fermi level, which closes any real gap or makes it far too narrow.", "The magnetic order is undecided, since the lowest states are too close to rank with confidence.", "Any gap is under 0.05 eV. Its Fermi level lies less than 0.1 eV above a gap of about 0.4 eV, with 1 electron between them for every 21 atoms, and less than 0.1 eV below a gap of about 0.5 eV, with 1 hole between them for every 21 atoms. r²SCAN puts europium's filled 4f states too high, which often closes a gap, and then makes its magnetic order unreliable. In that functional the crystal's electrons nearly fill whole bands, so the real one may well be a semiconductor."]}, "run_times": {"relaxation_and_ground_state": ["The learned potential PET-OMat, first guess at the structure, which DFT may not use (21 atoms): 14 s on 4 vCPUs (AMD EPYC).", "r²SCAN single point, 142 runs (spin-polarised): from 14 s (21 atoms, 36 k-points) to 6.0 min (42 atoms, 180 k-points) on 16 vCPUs, summing to 2.2 h.", "r²SCAN relaxation, 15 runs (spin-polarised): from 38 s (21 atoms, 60 k-points, 7 steps) to 5.9 min (42 atoms, 80 k-points, 10 steps) on 16 vCPUs (AMD EPYC), summing to 40 min.", "r²SCAN single point with band energies, 2 runs (21 atoms, 360 k-points, spin-polarised): 2.0 min (bands at 52 k-points) and 2.5 min (bands at 426 k-points) on 16 vCPUs (AMD EPYC).", "r²SCAN single point with density of states (21 atoms, 96 k-points, 768-point k-mesh for the density of states, spin-polarised): 64 s on 16 vCPUs (AMD EPYC).", "r²SCAN+SOC single point with density of states (21 atoms, 96 k-points, 768-point k-mesh for the density of states): 4.1 min on 16 vCPUs (AMD EPYC).", "Together these used 49 vCPU-hours."]}}